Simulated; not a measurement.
{"formula": "C13H20Br2O5", "space_group": "P1", "property": "effective masses", "method": {"name": "r²SCAN+rVV10 without spin–orbit coupling or phonons, as the bare bands' conductivity masses, averaged over each edge's carriers at 300 K", "program": "The DFT code and BoltzTraP2 26.3.1"}, "notes": ["A carrier's mass is the harmonic mean over directions.", "The distance to the next band is the least at one k-point, among the states within 0.1 eV of the edge.", "A density-of-states mass gives the effective density of states at 300 K, and can lie under the conductivity mass where a band isn't parabolic.", "Coordinates of k are in the reciprocal axes of the conventional cell.", "The remaining notes are on the crystal's structure and ground state.", "In a crystal of molecules, the gap in r²SCAN+rVV10 was typically 35 to 45% narrower than by G₀W₀ in our tests."], "structure": {"cell": {"a": 5.49, "b": 8.333, "c": 9.127, "alpha": 64.89, "beta": 89.79, "gamma": 89.54}, "sites": [["C", "1a", 0, 0, 0], ["C", "1a", 0.0054, 0.2326, 0.7358], ["C", "1a", 0.1267, 0.9643, 0.1591], ["C", "1a", 0.1687, 0.088, 0.8534], ["C", "1a", 0.4711, 0.8524, 0.6124], ["C", "1a", 0.6274, 0.41, 0.1172], ["C", "1a", 0.6712, 0.774, 0.7333], ["C", "1a", 0.7527, 0.338, 0.2829], ["C", "1a", 0.7879, 0.5141, 0.9697], ["C", "1a", 0.8478, 0.291, 0.8435], ["C", "1a", 0.9333, 0.1867, 0.3217], ["C", "1a", 0.9681, 0.9062, 0.3096], ["C", "1a", 0.9634, 0.4193, 0.9019], ["H", "1a", -0.0042, 0.1381, 0.4476], ["H", "1a", 0.0528, 0.5242, 0.7988], ["H", "1a", 0.0833, 0.8616, 0.4178], ["H", "1a", 0.0944, 0.2302, 0.2441], ["H", "1a", 0.1094, 0.3542, 0.9883], ["H", "1a", 0.23, 0.9958, 0.8051], ["H", "1a", 0.2397, 0.0757, 0.1472], ["H", "1a", 0.3274, 0.1447, 0.8856], ["H", "1a", 0.2929, 0.8124, 0.6685], ["H", "1a", 0.4872, 0.996, 0.5535], ["H", "1a", 0.4914, 0.8035, 0.5191], ["H", "1a", 0.494, 0.5082, 0.1173], ["H", "1a", 0.5977, 0.1814, 0.1117], ["H", "1a", 0.6063, 0.2951, 0.373], ["H", "1a", 0.673, 0.3439, 0.7857], ["H", "1a", 0.8466, 0.4463, 0.2966], ["H", "1a", 0.8505, 0.7968, 0.3199], ["H", "1a", 0.8877, 0.1801, 0.671], ["H", "1a", 0.8927, 0.6108, 0.9948], ["H", "1a", 0.9221, 0.8772, 0.0054], ["O", "1a", 0.4874, 0.2797, 0.0956], ["O", "1a", 0.6111, 0.612, 0.8435], ["O", "1a", 0.7973, 0.1208, 0.9738], ["O", "1a", 0.8126, 0.0458, 0.3016], ["O", "1a", 0.8643, 0.8448, 0.7321], ["Br", "1a", 0.1874, 0.4214, 0.5648], ["Br", "1a", 0.365, 0.7719, 0.1941]], "relaxed_in": "r²SCAN+rVV10", "starting_structure": "a measured one from the Crystallography Open Database"}, "values": {"electron_mass_mₑ": 5.5, "electron_masses_by_direction_mₑ": {"at 10° from [01−1]": 2.8, "at 20° from the normal to the bc plane": 6.2, "at 3° from [111]": 32}, "electron_density_of_states_mass_mₑ": 6.7, "effective_density_of_conduction_states_at_300_K_per_cm3": 4.3e+20, "conduction_bottom_at": "zone-boundary point k = (0.5, 0, 0)", "distance_to_the_next_conduction_band_eV": 0.49, "hole_mass_mₑ": 15, "hole_masses_by_direction_mₑ": {"at 20° from the normal to the bc plane": 9.4, "at 15° from [11−1]": 13, "at 16° from [011]": 45}, "hole_density_of_states_mass_mₑ": 11, "effective_density_of_valence_states_at_300_K_per_cm3": 9.3e+20, "valence_top_at": "zone-boundary point k = (0.5, 0.5, 0)", "distance_to_the_next_valence_band_eV": 0.25}, "ground_state": {"method": "r²SCAN+rVV10", "program": "dft", "energy_above_hull_meV_per_atom": 200, "magnetic_order": "none"}, "notes_on_the_results": {"notes": ["The remaining notes are on the crystal's structure and ground state.", "Its volume ends 5% smaller than in the measured structure from which it began. The calculation leaves out thermal and zero-point expansion."], "on_the_method": {"known_error": "We have no test on crystals of molecules or on bands as narrow as its electrons' and holes', whose masses depend strongly on the functional, and whose real carriers often hop as small polarons."}}, "run_times": {"this_property": ["r²SCAN+rVV10 single point with band energies, 4 runs (40 atoms, 36 k-points): from 27 s (bands at 82 k-points) to 35 s (bands at 320 k-points) on 16 vCPUs, summing to 2.0 min.", "BoltzTraP2, band interpolation and Boltzmann transport (40 atoms, 3 bands, 347 irreducible k-points): 2 s on 4 vCPUs (AMD EPYC).", "Together these used 32 vCPU-minutes."]}}